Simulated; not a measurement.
{"material": "amorphous La₅₀Zr₅₀ oxynitride with 30% N", "nominal_atomic_percent": {"La": 19.83, "N": 18.1, "O": 42.24, "Zr": 19.83}, "how_its_cells_were_made": "The learned potential PET-MAD-S 1.6 cooled 6 melts of about 100 atoms (starting temperature 4100 to 4400 K) at 90 to 98 K/ps, with its pressure corrected to DFT's, to 45% of their starting temperature, and then to 300 K in a few ps. VASP, in r²SCAN+rVV10 without spin, then relaxed each glass's atoms and volume at 0 K. Springs kept the hot anions from pairing. So fast a quench leaves more disorder than a real glass has, and the composition may really crystallise or unmix.", "cell": "Number 6 of 6. One cell's values scatter about the glass's.", "atoms_in_the_cell": {"La": 20, "N": 18, "O": 43, "Zr": 20}, "structure": {"method": "A learned potential's quench, last relaxed in r²SCAN+rVV10 by our DFT code.", "cubic_cell_side_angstrom": 11.698, "positions_angstrom": {"La": [[5.99, 4.7, 4.69], [2.15, 10.41, 4.89], [8.36, 10.14, 8.82], [5.14, 8.08, 5.55], [3.11, 8.14, 2.3], [11.38, 4.01, 0.72], [1.54, 3.44, 9.25], [9.52, 10.19, 5.58], [5.21, 10.81, 0.19], [3.52, 2.14, 6.1], [4.59, 5.36, 8.17], [11.1, 0.59, 9.84], [2.17, 1.41, 1.02], [8.88, 1.9, 4.24], [11.51, 7.6, 2.53], [5.8, 6.84, 1.36], [8.75, 9.75, 0.55], [2.1, 8.63, 8.17], [6.3, 10.76, 3.79], [10.74, 7.02, 10.34]], "N": [[9.31, 8.16, 7.48], [11.62, 11.35, 0.71], [3.23, 1.93, 10.58], [9.88, 9.4, 2.89], [2.87, 11.08, 11.68], [10.56, 2.98, 5.75], [8.93, 0.51, 2.02], [7.42, 8.91, 4.94], [1.17, 7.89, 0.12], [3.43, 6.06, 1.06], [9.92, 6.4, 1.0], [6.91, 5.1, 0.34], [9.1, 3.42, 0.11], [3.56, 4.07, 4.48], [7.04, 8.93, 2.03], [4.1, 3.18, 1.41], [3.63, 7.33, 9.39], [6.33, 1.81, 0.16]], "O": [[6.38, 6.19, 6.5], [3.45, 4.65, 10.12], [3.36, 6.77, 6.48], [8.0, 0.01, 5.03], [3.52, 9.73, 6.71], [0.45, 8.92, 6.07], [8.92, 0.1, 10.64], [6.95, 9.62, 10.56], [4.72, 8.54, 0.03], [11.08, 2.6, 8.33], [1.38, 3.48, 2.14], [4.44, 1.05, 8.16], [9.94, 4.09, 3.03], [10.18, 6.98, 4.48], [8.29, 2.64, 9.06], [4.81, 6.58, 3.63], [0.33, 7.07, 8.29], [7.54, 6.02, 3.13], [6.58, 6.73, 9.26], [6.96, 0.17, 7.92], [8.99, 5.3, 9.03], [0.48, 2.25, 11.13], [0.34, 5.58, 5.82], [4.1, 9.46, 3.9], [10.47, 11.64, 7.42], [0.78, 5.24, 10.72], [5.4, 3.4, 6.78], [2.56, 4.14, 7.16], [9.27, 5.39, 6.47], [10.88, 0.24, 4.53], [6.94, 3.0, 3.33], [5.97, 3.62, 9.46], [1.63, 0.91, 5.46], [6.18, 9.11, 7.83], [9.99, 9.15, 10.39], [7.92, 2.77, 6.49], [1.19, 10.52, 9.6], [4.84, 0.32, 2.26], [4.9, 0.1, 5.6], [1.83, 6.25, 3.52], [1.54, 1.15, 8.23], [4.32, 10.34, 9.34], [1.25, 9.57, 2.83]], "Zr": [[11.03, 7.36, 6.59], [10.74, 11.21, 2.57], [11.64, 1.31, 6.53], [2.51, 6.44, 11.02], [2.35, 5.43, 5.49], [8.39, 1.49, 0.29], [7.96, 6.66, 7.67], [5.37, 8.39, 9.7], [5.17, 10.95, 7.41], [7.75, 4.29, 10.39], [5.65, 2.11, 2.05], [9.46, 3.54, 7.57], [2.97, 4.63, 2.52], [4.62, 3.25, 11.08], [10.44, 4.85, 4.84], [8.56, 5.02, 1.64], [1.18, 9.98, 11.59], [2.92, 0.21, 9.53], [6.58, 2.18, 7.94], [8.24, 7.99, 3.43]]}}, "density": {"method": "The volume that VASP's r²SCAN+rVV10 gave after the learned potential's quench.", "known_error": "It was 4% from the measured density (root mean square) in 45 oxide glasses and dense films.", "g_per_cm3": 5.75}, "thermal_conductivity": {"method": "Calculated by the harmonic theory of Allen and Feldman, in r²SCAN+rVV10 without spin, by our plane-wave PAW DFT code. That relaxed the cell's atoms again at its volume, to 0.003 eV/Å, and found its force constants by perturbation theory, at 500 eV and Γ. They were interpolated to 4×4×4 wavevectors, with the long-ranged forces of the Born charges. A mode's diffusivity sums its couplings to the others by the heat flux, and we gave that sum's delta function a Gaussian's standard deviation of 0.93 meV, which is four spacings of the lower half of the modes. The modes have Bose–Einstein statistics, and the structure is frozen at every temperature. Anharmonicity, the long free paths of sound waves, any electrons' heat and a film's interfaces are left out.", "known_error": "It usually reads low, and it failed its check on films. For about 55 bulk oxide glasses at room temperature, it gave a median 0.8 of the measured value, and 0.65 to 1.1 for eight in ten. About a quarter of those were measured as diffusivities, which we multiplied by our own heat capacities. For 19 oxide and nitride films the median was 0.8 too, but that range was 0.5 to 1.6, and it predicted the changes between one laboratory's films no better than assuming none. In–Zn and In–Ga–Zn oxides read 0.45 to 0.75, and no oxide of Hf or Zr could be checked. Other temperatures are nearly unchecked, and the cold values can be much lower still, as Si₃N₄'s was at 100 K.", "cautions": ["Some of these results are doubtful; see the notes after them."], "at_300_k_w_per_m_k": 0.764, "along_x_y_and_z_at_300_k_w_per_m_k": [0.801, 0.805, 0.687], "by_temperature_w_per_m_k": {"100 K": 0.42, "150 K": 0.56, "200 K": 0.656, "250 K": 0.72, "300 K": 0.764, "400 K": 0.817, "500 K": 0.845, "600 K": 0.861}, "notes_on_the_results": {"cautions": ["In this cell, some interpolated modes away from Γ are imaginary, and are left out."]}}, "dielectric_response": {"method": "Perturbation theory in r²SCAN+rVV10 by our DFT code, on a shifted 2×2×2 mesh, with the ions' part from the harmonic modes at Γ. One soft mode can dominate that part in a cell.", "known_error": "These weren't themselves checked against measurements. In 356 oxide cells both constants were a median 2% above those of a method in VASP, whose static constant erred by about 25% against measured oxides. That one was 1.6 to 1.8 times too high for five of nine films with much La or Zr, and only 0.4 to 0.6 of the four highest measured constants, those of Nb₂O₅, SrTa₂O₆, LaLuO₃ and a bismuth borate.", "electronic_dielectric_constant": 5.16, "static_dielectric_constant": 31.9, "mean_born_charges_e": {"La": 4.12, "N": -3.25, "O": -2.69, "Zr": 4.57}}, "run_times": ["r²SCAN+rVV10 relaxation, perturbation theory with a field and Allen–Feldman sums in our DFT code (101 atoms): 671 s on 16 vCPUs (AMD EPYC)."]}